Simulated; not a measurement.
{"film": "Rh", "face": "Rh(111)", "precursor": "RhCl3", "co_reactants": ["SiH4"], "about": "A calculated cycle of thermal atomic layer deposition (ALD), in growth on one face of the film itself, so it says nothing of nucleation on another material. Its values are calculated, and use a measurement only where they say so. The precursor and the process may never have been tried, and volatility wasn't calculated. * marks an adsorbed species, (g) a gas and (s) a solid. Formulas show which atoms are joined, and no multiple bonds.", "caveat": "In rev-vdW-DF2's tests of this slab with Cl, CO and an adatom, a finer k-mesh than the energies' moved an energy of adsorption by up to 0.01 eV (0.6%), a wider cell (where the site was the same) by 0.04 eV (2.1%), and more held layers by 0.06 eV (3.0%), where the percentages are of those energies' mean size. The clean slab has no moment in rev-vdW-DF2, but r²SCAN+rVV10 has a magnetic state that is 3 meV an atom lower, which isn't used.", "series": ["Thermal ALD on Rh(111) with SiH4, in which the metal's precursor changes", "Thermal ALD on Rh(111) from RhCl3, in which the co-reactant changes", "Thermal ALD from RhCl3 and SiH4, in which the film or its face changes"], "conditions": "RhCl3 at 10 Pa for 2 s, then SiH4 at 100 Pa for 10 s, each followed by 5 s in vacuum. Single RhCl3 units are in equilibrium with larger molecules, which are taken to land as such units with no barrier.", "method": {"slab": "The slab was cut from the crystal at rev-vdW-DF2's lattice (a = 3.811 Å), and is 6.6 Å thick, with its lowest 50% of atoms held.", "dft": "Plane-wave PAW DFT in our DFT code. Each adsorbed fragment and each step was calculated alone on a slab about 11 to 14 Å wide. Learned potentials proposed poses and paths, and rev-vdW-DF2 gave the structures and the adsorbates' harmonic vibrations. r²SCAN+rVV10, optB88-vdW and RPBE are single points on those. optB88-vdW is close kin to rev-vdW-DF2, so their agreement shows little. RPBE has no dispersion, and can leave a molecule unbound on those structures, which acts as a false barrier to its landing, so its kinetics means little for bulky precursors.", "network": "The steps were listed by rule: the loss of each ligand, the scissions of small fragments, chosen transfers of H and of ligands, and the ways to volatile products. A step outside that list may be faster. A metal complex or silane that any of our cycles doses is taken only in the pose in which it lands, even where a step makes it on the face. Some have a form that is lower by 0.2 to about 2 eV, so such a step can be far too slow.", "rates": "Harmonic transition-state theory, on the adsorbates' own modes less a saddle's lowest, with those under 50 cm⁻¹ raised to that, and ideal gases with their full entropy. There's no tunnelling, and equivalent paths count once. Diffusion and a molecule's landing in its adsorbed state are assumed to have no barrier. An atom joins or leaves a solid, with no barrier, as a bare adatom. On a flat face a lone one usually lies well above the solid, so the last ligand may leave more easily at a real step or island. A metal atom can also do so with one of the face's O, as at a kink, and in a further run with one halogen. Either can give etching, which may or may not be real. Where DFT's layers of a compound film's own elements, or of Al or Zn, gather into islands, atoms also pass straight between those and the solids, which can speed etching as well as growth, though a step's values are a lone adatom's. Other atoms first have to leave theirs.", "simulation": "Our own mean-field rate equations, with 15 sites a nm² and nothing fitted to measurements, ran from the clean face for up to 100 cycles. Residues can go on building up for thousands, so even a growth that isn't marked as still changing may later fall, or stop. By-products never return, one with a metal, Si or B but no C or H leaves no faster than its vapour pressure in that functional allows (where it isn't also a reactant, and the calculated solids and 100 Pa of O2 can make it up; RPBE's is often many powers of ten above the others', and can give false etching), and the face keeps its structure. In a cycle, residues stay on top and block the face, and a solid that their chemical potentials favour is only noted. The precursor was also run by itself, on the steps that all its cycles on this face share, and once more with its metal's carbides, nitrides, oxides and phosphides free to grow and one atomic layer of the film within reach. Any carbon of its own can also become graphite, with no barrier, in a third such run, and in no other. In those three its own O, and its N except on a nitride, are crowded as its other fragments are. No other solid has a surface of its own, so the model can miss the growth of an oxide that ends a real window. The cycles ended sooner only where they repeated exactly, or were very slow to integrate. Any others are marked as still changing if their deposit varied by over 5% plus 0.005 atoms a nm² in the last 30, unless they swing. A swing's mean can depend on the time steps. Si or B that nothing takes up stays adsorbed, so its dose limits itself by assumption. Bare foreign adatoms that are under 1e-20 a site name no solid, unless the face also holds islands of them, or bare carbon chains.", "crowding": "A fragment's binding weakens as in DFT's layers of it, or of one with the same two or more atoms other than H, and steeply beyond the densest, which a small cell can make too sharp for a large ligand. Any other, and NH3, is raised by the layer's spreading pressure times its van der Waals footprint, and if it's volatile by at most its binding. Any attraction in DFT's layers is left out, unless single atoms gather into islands. A gas with a calculated vapour pressure counts as volatile above 1e-4 Pa, a sharp switch that can itself start or stop the growth. Only this cycle's own layers lend their curves, so another cycle on this face may crowd the same fragment differently. A molecule that may lie on top of the layer takes almost no room, so one that evaporates slowly can pile up past a layer. A metal complex's saddle is raised as its reactants are, and any other by the mean of its two sides. There are no hydrogen bonds between unlike species, so NH3 and H2O are hindered too much. In 5678 of our rev-vdW-DF2 calculations of a fragment or a saddle in a layer of another, made after this rule was chosen, the mean rise was 0.52 eV, and 0.80 eV by this rule, whose mean error was 0.50 eV (77% of the rises' mean size). 40% of those layers were of O, CO, Cl or F, and 75% on pure metals. A full layer can jam, since a step's products need their whole size in it, which can give a false lack of growth. Growth can be very sensitive to those sizes: making one residue 7% smaller cut one cycle's a hundredfold, and giving fragments that differ only in H their own sizes, in place of one, moved some onsets by over 200 K, in several functionals alike. The model also assumes that H crowds only H, that bare metal atoms crowd only each other, that a co-reactant's own O, N, halogen, Si, B, Al or Zn species crowd only each other (but for O beside a halide or oxide precursor), and that all the rest crowd each other. In DFT's layers those groups do crowd each other. The assumption stands in for a real layer's defects and for reactions on top of it, so the groups' amounts can add up to more than a real face holds. One further run has a single group."}, "checks_against_measurements": ["This model missed our pass mark against published processes (70% of each outcome right, and temperatures within 50 K, better than guessing their median and 75% in order). So did an earlier version, whose cases guided its changes. It ran at its own doses, on flat faces, and is fitted to no case, but wasn't built blind to any. Growth counted, self-limited or not, at any temperature that the paper tried, unless one foreign solid stayed favoured. The figures are rev-vdW-DF2's. Its new cases are too few for a pass. Of 6 processes that grew the metal, it grew it in 3, but all of those are just old cases with one more dose. In 6 that grew an oxide or a nitride, it grew no metal, but nothing else either. For 7 precursors, its temperatures of decomposition were a mean 219 K from the published ones (42% of the absolute temperature; +162 K with its sign), or 120 K (23%; +40 K) if their carbon can become graphite, against 85 K for guessing their median. Many of the published ones are only upper bounds, and one is disputed. On the old cases, which are no test of the changes, it grew the metal in 19 of the 24 that did (RPBE in 4, and rev-vdW-DF2 in 2 if every adsorbate crowds every other), and wrongly in 3 of the 11 that didn't. It was off by 78 K (16%; +58 K) in 18 lowest reported temperatures of growth, against 47 K for guessing, and by 267 K (50%; +255 K) in 8 of decomposition, or 126 K (24%; +37 K) with graphite, against 86 K. Temperatures outside 50 to 650 °C count as those ends, and without graphite 9 of the 15 precursors didn't decompose below 650 °C. Most of the processes that grew the metal burn the ligands of Ru, Rh or Ir, and none confirms the model's growth from a chloride, or of a silicide or an aluminide.", "Against the tabulated enthalpies of 26 whole reactions of 12 precursors (halides, carbonyls and RuO₄), for each molecule of precursor, the mean absolute error was 1.57 eV (47% of the mean size) in rev-vdW-DF2, 1.59 (47%) in r²SCAN+rVV10, 1.94 (57%) in optB88-vdW and 1.76 (52%) in RPBE. Every one was too far uphill in every method, so the methods' spread doesn't show this error. VASP repeated three of them in all but RPBE, and was a further 0.05 to 0.36 eV uphill (2% to 13% of the error). In rev-vdW-DF2, 93 differences between them of over 0.3 eV (5.1 on average) were 15% off, and 95% had the right sign. So rev-vdW-DF2 missed our pass mark (0.5 eV and 15%). For 3 that burn two precursors' ligands, the mean absolute error was 5.53 eV (8.9% of the mean size) in rev-vdW-DF2, 4.46 (7.1%) in r²SCAN+rVV10, 5.67 (9.1%) in optB88-vdW and 4.88 (7.8%) in RPBE. So rev-vdW-DF2 missed our pass mark (the same).", "Against 15 barriers of small molecules on Ru, Rh, Ir and NiAl, derived from measurements (three are those of functionals that match molecular beams, one of them RPBE), the mean absolute error was 0.41 eV (46% of the mean size) in rev-vdW-DF2, 0.50 (55%) in r²SCAN+rVV10, 0.35 (39%) in optB88-vdW and 0.16 (18%) in RPBE. On average rev-vdW-DF2 put the 7 from the gas 0.56 eV (77%) too low, the 5 splittings on the surface 0.29 eV (31%) too low and the 3 recombinations 0.28 eV (22%) too high. In rev-vdW-DF2, 29 differences between them of over 0.2 eV (0.87 on average) were 58% off, and 86% had the right sign. So rev-vdW-DF2 missed our pass mark (0.2 eV and 25%, with differences under 50% off and 85% right in sign). RPBE met it. Trends between faces are barely tested. No measured case had a halogen, a precursor or a large ligand, or was on Mo or a silicide.", "Against 9 binding energies of H, O and small molecules on Ru, Rh and Ir, derived from measurements, the mean absolute error was 0.33 eV (29% of the mean size) in rev-vdW-DF2, 0.49 (43%) in r²SCAN+rVV10, 0.33 (29%) in optB88-vdW and 0.29 (25%) in RPBE. In rev-vdW-DF2, all of them were too strong. RPBE's error is mostly that of NH₃ and two alkanes, which it binds too weakly or not at all. In rev-vdW-DF2, 7 differences between them of over 0.2 eV (0.61 on average) were 25% off, and 100% had the right sign. So rev-vdW-DF2 missed our pass mark (0.2 eV and 25%, with differences under 50% off and 85% right in sign). Trends between faces are barely tested. No measured case had a halogen, a precursor or a large ligand, or was on Mo or a compound."], "this_network": {"fragments": 24, "steps": {"with a saddle": 16, "with no saddle on their lowest proposed path": 4, "with an estimated top": 5, "dropped, since a fragment of theirs falls apart by itself": 8}, "layers": 5}, "how_steps_are_given": "Each functional's list is the reaction energy and the barrier (electronic, in eV), and log10 of the rate constant per second at 200, 300 and 400 °C. All are for the bare face, and count from reactants that lie apart, so crowding changes them. A rate is the constant times each reactant's coverage, and a landing's is for one site at its dose's pressure. The bonds and the prefactor are rev-vdW-DF2's, and the prefactor goes with the electronic barrier at 300 °C. The lists of fastest steps rank only scissions, chosen transfers and desorption, and not additions or most other reverse steps, which may be faster.", "cycle": {"simulation": "rev-vdW-DF2's at 325 °C", "outcome": "self-limited growth", "its last cycle's balance for each Rh atom, to two figures, without traces but with side reactions, which an endless supply of gas can make huge": "0.49 [RhCl3]2(g) + 1.1 SiH4(g) → Rh(s) + 0.3 SiCl4(g) + 0.09 SiH2Cl2(g) + 0.63 SiCl2(g) + 0.16 Cl2(g) + 2 H2(g)", "doubt": "For its gases to leave at 325 °C, the model's crowding has to weaken their binding: SiCl2's by at least 1.2 eV. On a real face they may stay, or react in another way.", "route": "One closed route along that cycle's net flows, for one unit of Rh. Others run beside it, so its net reaction needn't be the balance.", "net": {"reaction": "1/2 [RhCl3]2(g) + 3/2 SiH4(g) → Rh(s) + 3/2 SiCl2(g) + 3 H2(g)", "electronic energy, and free energy at 200, 300 and 400 °C with each gas at 1 bar, in eV": {"rev-vdW-DF2": [-2.0, -3.63, -3.93, -4.24], "r²SCAN+rVV10": [-1.5, -3.13, -3.43, -3.74], "optB88-vdW": [-1.87, -3.5, -3.81, -4.11], "RPBE": [-1.72, -3.35, -3.65, -3.96]}, "agreement": "The functionals agree on the sign at 300 °C, where they differ by up to 0.50 eV, or 13% of its mean size.", "by_other_methods": {"about": "Enthalpy at 298 K, partly from measurement. The gases and the solid's free atoms are in each method, in Gaussians, with rev-vdW-DF2's vibrations. The atoms condense by their elements' measured enthalpies of sublimation (CRC Handbook, 2000), and a compound forms from its elements in rev-vdW-DF2. It has no spin–orbit coupling, whose lowering of a heavy atom would put deposition further downhill. No rate or simulation uses it. Against the tabulated enthalpies of 12 reductions of gaseous halides and oxides by H₂, the mean absolute error was 0.46 eV (20% of the mean size) in ωB97M-V, 0.55 (23%) in ωB97M(2) and 0.35 (15%) in CCSD(T). So ωB97M-V missed our pass mark (0.5 eV and 15%). On the 26 reactions by which the slabs' methods were checked, the mean absolute error was 0.72 eV (21% of the mean size) in ωB97M-V, 0.85 (25%) in ωB97M(2) and 0.32 (9.4%) in CCSD(T). On the 3 that burn ligands, the mean absolute error was 1.68 eV (2.7% of the mean size) in ωB97M-V, 1.68 (2.7%) in ωB97M(2) and 0.32 (2.1%) in CCSD(T) (on the 1 that gave a value). No scored case had Rh or Ir.", "enthalpy_at_25_°C_eV": {"CCSD(T)": -2.54, "ωB97M-V": -2.81, "ωB97M(2)": -2.32}}}, "doses": [{"dose": "RhCl3", "sum": "1/2 [RhCl3]2(g) + 3/2 Si* → Rh(s) + 3/2 SiCl2(g)", "steps": [{"step": "[RhCl3]2(g) → 2 RhCl3*", "times": "1/2", "rev-vdW-DF2": [-7.93, 0.0, 3.6, 3.5, 3.3], "r²SCAN+rVV10": [-8.68, 0.0, 3.6, 3.5, 3.4], "optB88-vdW": [-7.87, 0.0, 3.6, 3.5, 3.3], "RPBE": [-4.94, 0.0, 2.7, 0.6, -0.9]}, {"step": "RhCl3* + Si* → RhCl2* + SiCl*", "times": "3/2", "rev-vdW-DF2": [-0.38, 0.2, 9.7, 10.1, 10.4], "r²SCAN+rVV10": [-0.41, 0.26, 9.1, 9.6, 9.9], "optB88-vdW": [-0.36, 0.21, 9.6, 10.0, 10.3], "RPBE": [-0.75, 0.0, 13.0, 12.8, 12.6], "bonds_at_the_saddle": "Rh–Cl 2.33 Å, Cl–Si 3.02 Å", "log10_prefactor": 11.9}, {"step": "RhCl2* → RhCl* + Cl*", "rev-vdW-DF2": [0.17, 0.32, 9.2, 9.8, 10.2], "r²SCAN+rVV10": [0.16, 0.32, 9.2, 9.8, 10.2], "optB88-vdW": [0.18, 0.31, 9.3, 9.9, 10.3], "RPBE": [0.17, 0.29, 9.5, 10.1, 10.5], "bonds_at_the_saddle": "Rh–Cl 3.07 Å", "log10_prefactor": 12.6}, {"step": "RhCl* → Rh* + Cl*", "rev-vdW-DF2": [-0.02, 0.23, 10.1, 10.5, 10.8], "r²SCAN+rVV10": [-0.03, 0.24, 10.0, 10.4, 10.8], "optB88-vdW": [0.03, 0.26, 9.7, 10.2, 10.6], "RPBE": [0.07, 0.32, 9.2, 9.7, 10.2], "bonds_at_the_saddle": "Rh–Cl 2.86 Å", "log10_prefactor": 12.5}, {"step": "RhCl2* + Cl* → RhCl3*, with no saddle by assumption", "times": "1/2", "note": "Many starts of RhCl3* fell apart as they relaxed on the learned potential PET-MAD, so the simulation lets it split and rejoin with no saddle, beside any path that has one. DFT didn't test that.", "reaction_energy_eV": {"rev-vdW-DF2": 0.32, "r²SCAN+rVV10": 0.42, "optB88-vdW": 0.25, "RPBE": 0.26}}, {"step": "SiCl* + Cl* → SiCl2*", "times": "3/2", "rev-vdW-DF2": [0.59, 0.7, 5.8, 7.0, 8.0], "r²SCAN+rVV10": [0.7, 0.83, 4.3, 5.8, 6.9], "optB88-vdW": [0.52, 0.63, 6.4, 7.6, 8.4], "RPBE": [0.44, 0.59, 6.9, 8.0, 8.8], "bonds_at_the_saddle": "Si–Cl 2.60 Å", "log10_prefactor": 13.2}, {"step": "SiCl2* → SiCl2(g)", "times": "3/2", "rev-vdW-DF2": [3.41, 3.41, -18.5, -12.4, -8.1], "r²SCAN+rVV10": [4.01, 4.01, -24.8, -17.6, -12.5], "optB88-vdW": [3.34, 3.34, -17.8, -11.8, -7.6], "RPBE": [2.53, 2.53, -9.1, -4.6, -1.5], "log10_prefactor": 17.6}, {"step": "Rh* → Rh(s)", "reaction_energy_eV": {"rev-vdW-DF2": -1.55, "r²SCAN+rVV10": -1.62, "optB88-vdW": -1.47, "RPBE": -1.36}}]}, {"dose": "SiH4", "sum": "3/2 SiH4(g) → 3 H2(g) + 3/2 Si*", "steps": [{"step": "SiH4(g) → SiH* + 3 H*", "times": "3/2", "note": "No minimum was found for SiH4*, whose pieces stand for it.", "rev-vdW-DF2": [-3.41, 0.0, 5.2, 5.1, 5.1], "r²SCAN+rVV10": [-3.91, 0.0, 5.2, 5.1, 5.1], "optB88-vdW": [-3.11, 0.0, 5.2, 5.1, 5.1], "RPBE": [-2.52, 0.0, 5.2, 5.1, 5.1]}, {"step": "SiH* → Si* + H*", "times": "3/2", "rev-vdW-DF2": [-0.16, 0.56, 7.4, 8.4, 9.1], "r²SCAN+rVV10": [-0.17, 0.59, 7.1, 8.2, 8.9], "optB88-vdW": [-0.1, 0.58, 7.2, 8.2, 9.0], "RPBE": [-0.03, 0.62, 6.8, 7.9, 8.7], "bonds_at_the_saddle": "Si–H 1.55 Å", "log10_prefactor": 13.3}, {"step": "2 H* → H2*, with no saddle by assumption", "times": "3", "note": "Many starts of H2* fell apart as they relaxed on the learned potential PET-MAD, so the simulation lets it split and rejoin with no saddle, beside any path that has one. DFT didn't test that.", "reaction_energy_eV": {"rev-vdW-DF2": 0.57, "r²SCAN+rVV10": 0.62, "optB88-vdW": 0.53, "RPBE": 0.53}}, {"step": "H2* → H2(g)", "times": "3", "rev-vdW-DF2": [0.47, 0.47, 9.4, 10.2, 10.7], "r²SCAN+rVV10": [0.65, 0.65, 7.4, 8.6, 9.3], "optB88-vdW": [0.39, 0.39, 10.3, 10.9, 11.3], "RPBE": [0.22, 0.22, 12.0, 12.3, 12.6], "log10_prefactor": 14.3}]}]}, "competing_reactions": {"fastest_steps_of_each_reactant_and_ligand": {"RhCl3*": [{"step": "RhCl3* → RhCl2* + Cl*, with no saddle by assumption", "note": "Many starts of RhCl3* fell apart as they relaxed on the learned potential PET-MAD, so the simulation lets it split and rejoin with no saddle, beside any path that has one. DFT didn't test that.", "reaction_energy_eV": {"rev-vdW-DF2": -0.32, "r²SCAN+rVV10": -0.42, "optB88-vdW": -0.25, "RPBE": -0.26}}, {"step": "RhCl3* + Si* → RhCl2* + SiCl*", "values": "as above"}, {"step": "RhCl3* → RhCl2* + Cl*", "rev-vdW-DF2": [-0.32, 0.36, 7.6, 8.3, 8.8], "r²SCAN+rVV10": [-0.42, 0.28, 8.5, 9.1, 9.4], "optB88-vdW": [-0.25, 0.37, 7.6, 8.2, 8.7], "RPBE": [-0.26, 0.42, 7.0, 7.8, 8.4], "bonds_at_the_saddle": "Rh–Cl 2.40 Å", "log10_prefactor": 11.5}, {"step": "RhCl3* → RhCl3(g)", "rev-vdW-DF2": [4.92, 4.92, -34.0, -25.0, -18.8], "r²SCAN+rVV10": [5.32, 5.32, -38.2, -28.5, -21.7], "optB88-vdW": [4.88, 4.88, -33.6, -24.7, -18.5], "RPBE": [3.1, 3.1, -14.5, -9.0, -5.1], "log10_prefactor": 18.2}]}, "the_precursor_alone": {"about": "One dose and purge of the precursor on the clean face at 400 °C, in rev-vdW-DF2's simulation.", "gases_given_off_less_taken_up_per_nm2": {"Cl2(g)": 120, "[RhCl3]2(g)": -34, "RhCl3(g)": -18, "Cl(g)": 0.0066}, "left_on_each_nm2": {"Cl*": 7.1}, "doubt": "For its gases to leave at 400 °C, the model's crowding has to weaken their binding: Cl2's by at least 2.1 eV. On a real face they may stay, or react in another way.", "one_of_its_routes": "[RhCl3]2(g) → 2 Rh(s) + 3 Cl2(g)", "steps": [{"step": "[RhCl3]2(g) → 2 RhCl3*", "values": "as above"}, {"step": "RhCl3* → RhCl2* + Cl*, with no saddle by assumption", "times": "2", "values": "as above"}, {"step": "RhCl2* → RhCl* + Cl*", "times": "2", "values": "as above"}, {"step": "RhCl* → Rh* + Cl*", "times": "2", "values": "as above"}, {"step": "2 Cl* → Cl2(g)", "times": "3", "note": "No minimum was found for Cl2*, whose pieces stand for it.", "rev-vdW-DF2": [4.38, 4.38, -30.0, -22.0, -16.4], "r²SCAN+rVV10": [5.01, 5.01, -36.7, -27.6, -21.2], "optB88-vdW": [4.31, 4.31, -29.2, -21.4, -15.9], "RPBE": [3.31, 3.31, -18.7, -12.7, -8.5], "log10_prefactor": 16.4}, {"step": "Rh* → Rh(s)", "times": "2", "values": "as above"}]}, "by_thermodynamics": {"about": "Each reactant's most favourable overall reaction by itself or with the film, whatever its rate, among the calculated solids and this network's gases, by rev-vdW-DF2's free energy at 300 °C.", "RhCl3": "none", "SiH4": {"reaction": "2 Rh(s) + SiH4(g) → Rh2Si(s) + 2 H2(g)", "electronic energy, and free energy at 200, 300 and 400 °C with each gas at 1 bar, in eV": {"rev-vdW-DF2": [-2.31, -2.84, -2.94, -3.04], "r²SCAN+rVV10": [-2.44, -2.97, -3.07, -3.17], "optB88-vdW": [-2.1, -2.63, -2.73, -2.83], "RPBE": [-2.12, -2.65, -2.75, -2.85]}, "agreement": "The functionals agree on the sign at 300 °C, where they differ by up to 0.34 eV, or 12% of its mean size."}}, "decomposition_in_the_gas": {"method": "Single points in Gaussian bases in our DFT code, on PBE0-D3(BJ) structures, for the single steps that a search with the learned potential OrbMol-v2 found likeliest. Saddles have transition-state theory's rates, and bonds that break without one a ceiling, from rejoining at every collision. The rates are for 10 Pa of the vapour in 100 Pa of N2, and are forward ones alone, so less is lost where the products rejoin. Surfaces, chains and routes of several steps aren't counted, and can be far faster. Against 5 measured rates of silanes' and aluminium alkyls' eliminations at high pressure, the rates were off by a mean factor of 18.1 in ωB97M-V, 19.8 in PBE0-D3(BJ) and 86.0 in r²SCAN-D4. As free-energy barriers, in ωB97M-V, 8 differences between them of over 0.2 eV (0.68 on average) were 29% off, and 100% had the right sign. So ωB97M-V missed our pass mark (tenfold, with differences under 50% off and 85% right in sign). No transition metal's rate was checked, nor the slowing at low pressure. These rates aren't in the simulation.", "RhCl3": {"fastest_at_400_°C": "RhCl3 → RhCl2 + Cl", "doubts": ["These are the rates of the route through single RhCl3 alone, and neither the vapour's rate nor a ceiling on it: at 300 °C it's mostly oligomers, which may decompose far faster by themselves.", "Some of these results are doubtful; see the notes after them."], "log10 of the calculated channels' forward rate per second at 200, 300 and 400 °C": {"ωB97M-V": [-12.2, -7.0, -3.5], "PBE0-D3(BJ)": [-12.3, -7.2, -3.6], "r²SCAN-D4": [-15.4, -9.7, -5.8], "ωB97M(2)": [-15.4, -9.7, -5.7], "CCSD(T)": [-13.5, -8.1, -4.4]}, "notes_on_the_results": {"doubts": ["The splitting of Rh2Cl6 isn't counted as decomposition. In ωB97M-V, under 0.1% of the formula units in 10 Pa are single RhCl3 at 100 °C, and 17.1% at 400 °C. The total lacks their reactions with each other, and the oligomers' own channels.", "The fastest channel, RhCl3 → RhCl2 + Cl, needs a change of spin, so its real rate may be lower by many powers of ten."]}}, "SiH4": {"fastest_at_400_°C": "SiH4 → SiH2 + H2", "doubts": ["This molecule is one of the check's. At 837 °C and high pressure, ωB97M-V's rate for single molecules is 7.4 times too slow."], "log10 of the calculated channels' forward rate per second at 200, 300 and 400 °C": {"ωB97M-V": [-13.9, -9.4, -6.3], "PBE0-D3(BJ)": [-14.8, -10.2, -6.9], "r²SCAN-D4": [-15.2, -10.5, -7.2], "ωB97M(2)": [-14.9, -10.2, -7.0], "CCSD(T)": [-14.4, -9.8, -6.7]}}}}, "simulated_growth": {"about": "Simulated every 25 °C. Growth is the metal's atoms a nm² in the last cycle, and counts from 0.15. It's unlimited, as in chemical vapour deposition, if it's over 30 or if a dose of the precursor by itself still deposits over a quarter as much after 200 to 1,900 s of it, on the shared steps, which lack any traps or routes that this cycle's add. That deposit may then still be changing, by tenfold or more. What one reactant deposits otherwise is named at about that share, and etching is a net loss of the metal. Such rates assume an endless supply of gas. Self-limited growth needn't be saturated, since the cycle may clear the residues that stop a reactant by itself. A window is where growth is self-limited, the metal's share of the deposit is within 9 at.% of the film's, the precursor doesn't go on depositing with its residues, and no foreign solid is named. One is named only if it's favoured at the end of every dose (in unlimited growth, of the precursor's), among the elements and the incomplete set of compounds, nearly all binary, that were calculated. The face also has to hold over one atom a nm² of each of its foreign elements, even if only in whole ligands, so a solid may be favoured within a window too. Of several, the one that gains most for each of its atoms is named, though another may be more stable. All four functionals put every checked deposition from a halide, a carbonyl or RuO4 too far uphill, by about half of its enthalpy's mean size, so a lack of growth, or etching, may be false even where they agree.", "doubt": "In rev-vdW-DF2, if it is as volatile as RhI3, RhCl3's dose is over 10,000 times its vapour pressure at 50 to 575 °C, so it would probably just condense there. The model doesn't let it, so any growth there may be false. At 50 °C in optB88-vdW the cycles don't settle, but swing, and their mean is given. Such swings need the model's uniform layer, and may not be real. Whether rev-vdW-DF2 has a window rests on which adsorbates are assumed to crowd each other.", "rev-vdW-DF2": {"°C": [100, 150, 200, 250, 300, 350, 400], "Rh in a cycle": [3.4, 4.9, 10, 12, 18, 26, 98], "Rh from the precursor alone": [0, 0, 0.014, 0.25, 1.9, 11, 83], "at_50_°C_where_the_cycles_give_no_growth": {"left_on_each_nm2": {"Si*": 16, "RhCl2*": 3.3, "RhCl3*": 0.087, "H*": 0.083}, "most_limiting_step": "None was found within a few cycles, but making RhCl2* → RhCl* + Cl* ten times faster both ways helps later. Over the last 20 of 200 more cycles the mean growth is 0.34 with that haste, and 0.0017 without. No other step was followed so long."}}, "r²SCAN+rVV10": {"outcomes": {"50 to 100 °C": "no growth of Rh, with solid Rh3Si4 favoured", "125 to 200 °C": "self-limited growth, with solid RhSi favoured", "225 to 325 °C": "self-limited growth, with solid Rh2Si favoured", "350 to 400 °C": "self-limited growth", "425 to 650 °C": "unlimited growth"}, "°C": [100, 150, 200, 250, 300, 350, 400], "Rh in a cycle": [0, 3.5, 6.9, 10, 11, 18, 20], "Rh from the precursor alone": [0, 0, 0, 0.013, 0.33, 1.6, 4.5], "where_the_layer_swings_from_cycle_to_cycle_so_that_the_last_ones'_mean_is_given": "125 °C", "at_100_°C_where_the_cycles_give_no_growth": {"left_on_each_nm2": {"Si*": 16, "RhCl2*": 3.4, "H*": 0.39}, "most_limiting_step": "RhCl2* → RhCl* + Cl*, in the dose and purge of SiH4. Its barrier on the bare face is 0.32 eV. Made ten times faster both ways, it raises the growth a few cycles later from 0.0046 to 3.5, the most of 8 tried that pile up no residue. Over the last 20 of 200 more cycles the mean growth is 3.5 with that haste, and 0.0046 without."}}, "optB88-vdW": {"outcomes": {"50 to 150 °C": "self-limited growth, with solid RhSi favoured", "175 to 250 °C": "self-limited growth, with solid Rh2Si favoured", "275 to 325 °C": "self-limited growth", "350 to 650 °C": "unlimited growth"}, "°C": [100, 150, 200, 250, 300, 350, 400], "Rh in a cycle": [3.4, 6.5, 11, 14, 18, 24, 70], "Rh from the precursor alone": [0, 0, 0.0075, 0.18, 1.3, 8.2, 54], "where_the_layer_swings_from_cycle_to_cycle_so_that_the_last_ones'_mean_is_given": "50 °C"}, "RPBE": {"outcomes": {"50 to 75 °C": "self-limited growth, with solid RhSi favoured", "100 to 175 °C": "self-limited growth, with solid Rh2Si favoured", "200 to 225 °C": "self-limited growth", "250 to 650 °C": "unlimited growth"}, "°C": [100, 150, 200, 250, 300, 350, 400], "Rh in a cycle": [11, 12, 14, 18, 54, 250, 970], "Rh from the precursor alone": [0.0055, 0.41, 2.0, 5.4, 40, 230, 960]}, "rev-vdW-DF2, if every adsorbate crowds every other": {"50 to 650 °C": "no growth of Rh, with solid RhSi favoured"}, "rev-vdW-DF2, if a metal atom can join or leave the film with one halogen, as at a kink": {"50 °C": "no growth of Rh, with solid Si favoured", "75 to 150 °C": "self-limited growth, with solid RhSi favoured", "175 to 250 °C": "self-limited growth, with solid Rh2Si favoured", "275 to 300 °C": "self-limited growth", "325 to 650 °C": "unlimited growth"}}, "one_simulated_cycle": {"about": "Cycle 3 of rev-vdW-DF2's simulation at 325 °C, on each nm². Only the largest amounts are given.", "doses": [{"dose": "RhCl3", "gases_given_off_less_taken_up": {"[RhCl3]2(g)": -9.9, "SiCl2(g)": 8.3, "SiCl4(g)": 6.1, "Cl2(g)": 3.3, "RhCl3(g)": -0.56}, "left_after_its_purge": {"Cl*": 7.3, "SiCl3*": 2.1}}, {"dose": "SiH4", "gases_given_off_less_taken_up": {"H2(g)": 40, "SiH4(g)": -21, "SiCl2(g)": 4.6, "SiH2Cl2(g)": 1.8, "SiH3Cl(g)": 0.56, "HCl(g)": 0.048}, "left_after_its_purge": {"Si*": 16, "Cl*": 0.17}}]}, "simulated_window_up_to_400_°C": {"rev-vdW-DF2": "300 to 325 °C", "r²SCAN+rVV10": "350 to 400 °C", "optB88-vdW": "275 to 325 °C", "RPBE": "200 to 225 °C", "agreement": "All have one, but no temperature is in all of them.", "rev-vdW-DF2, if every adsorbate crowds every other": "none", "rev-vdW-DF2, if a metal atom can join or leave the film with one halogen, as at a kink": "275 to 300 °C", "solids_within_a_cycle": "At 325 °C rev-vdW-DF2 favours solid Si after SiH4, by 2.39 eV an atom. The model keeps such atoms on top, for another dose to remove, so a real film may be less pure, or that solid.", "self-limited growth, without the window's other conditions": {"rev-vdW-DF2": "75 to 325 °C", "r²SCAN+rVV10": "125 to 400 °C", "optB88-vdW": "50 to 325 °C", "RPBE": "50 to 225 °C"}}}